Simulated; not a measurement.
{"subject": "GaAs with Sc on 3.12% of the Ga sites (6.9×10²⁰ cm⁻³)", "series": ["Dopants on 3.12% of the Ga sites of GaAs (6.9×10²⁰ cm⁻³)", "Sc on Ga in GaAs"], "host": {"name": "GaAs", "space_group": "F-43m", "conventional_vectors_ang": {"a": [5.668, 0.0, 0.0], "b": [0.0, 5.668, 0.0], "c": [0.0, 0.0, 5.668]}, "about": "Its lattice was relaxed beforehand in our DFT code, with r²SCAN.", "conduction_edge_at": "Γ", "valence_edge_at": "Γ"}, "cell": {"about": "One neutral dopant in a periodic cell with the undoped lattice, so the dopants form an ordered array, all of them substitutional, with no pairs, clusters or compensating defects. It doesn't show whether so much can be dissolved, or how much of it would be active in a real sample. In particular, one neutral dopant can't form a negative DX centre by taking another's electron.", "formula": "Ga31As32Sc", "nearest_dopants_apart_ang": 11.3, "vectors_ang": [[11.336, 0.0, 0.0], [0.0, 11.336, 0.0], [0.0, 0.0, 11.336]]}, "structure": {"method": "r²SCAN in VASP 6.6.1 (our patched build), on a k-mesh of 3×3×3, through Γ, with our own optimiser. PBEsol first relaxed 6 starts with no symmetry in a cell of 64 atoms: the dopant on its site, with its neighbours moved out or in, with a bond broken in either of two ways, and shaken. r²SCAN then relaxed the lowest few there, each with the symmetry that it nearly had, and the best once more with no symmetry and a bond stretched. A form with less symmetry is taken only if it's lower by about 0.03 eV. In r²SCAN, a dopant whose valence differs from the replaced atom's began with a moment, and unless one is given lost it, or was lower without it. A hybrid's own relaxation, which wasn't run, might trap a carrier that this leaves free.", "site": "Ga site, beside 4 As", "point_group": "-43m", "keeps_the_site's_symmetry": true, "dopant's_move_ang": 0.0, "bonds_ang": ["As 2.588", "As 2.588", "As 2.588", "As 2.588"], "the_replaced_atom's_bonds_ang": ["As 2.454", "As 2.454", "As 2.454", "As 2.454"], "atoms_near_the_dopant_ang": ["Sc 0.000 0.000 0.000", "As -1.494 1.494 -1.494", "As -1.494 -1.494 1.494", "As 1.494 1.494 1.494", "As 1.494 -1.494 -1.494", "Ga 0.007 2.861 2.861", "Ga -0.007 2.861 -2.861", "Ga -0.007 -2.861 2.861", "Ga 0.007 -2.861 -2.861", "Ga 2.861 0.007 2.861", "Ga 2.861 -0.007 -2.861", "Ga 2.861 2.861 0.007", "Ga 2.861 -2.861 -0.007", "Ga -2.861 -0.007 2.861", "Ga -2.861 0.007 -2.861", "Ga -2.861 2.861 -0.007", "Ga -2.861 -2.861 0.007"]}, "lattice_strain": {"method": "r²SCAN in VASP 6.6.1 (our patched build): the doped cell's stress, less the undoped cell's and corrected for the plane waves' cutoff and the forces left on its atoms, over the host's stiffness. This is the strain that would free the cell, to first order, averaged over the dopant's orientations. It includes the free carriers' own effect. The bands below are at the undoped lattice, and the gap's further change is the undoped host's under this strain, in r²SCAN.", "known_error": "Against measured lattices, for 17 dopants in Si, Ge, diamond, GaAs, GaSb and two oxides, the median error in the strain over the dopants' density was 0.25 Å³, or 9%, with every sign right, which passed our check. In those oxides, Nb's in SrTiO₃ was 1% too large, and Sn's in In₂O₃ 37% too small. It has no layered host.", "mean_linear_strain_percent": 0.284, "linear_strain_over_the_dopants'_density_ang3": 4.13, "gap's_further_change_eV": -0.068}, "bands": {"method": "Each method is a self-consistent run in VASP 6.6.1 (our patched build) on the structure above, with a Gaussian smearing of 0.08 eV and no spin–orbit coupling. Our own script unfolds its orbitals by projecting them on the host's Bloch states. A doped cell's band edge is where most of the weight of the host's edge state has gone, so the dopant's own states may lie in the gap beyond it. Where the dopant splits degenerate states, an edge or valley is the mean of those that fold onto one k-point of the cell. Changes are from the same cell with no dopant, and an edge's own shift is against the mean potential at the cores of the host's atoms beyond the dopant's neighbours. A share on an atom is that of the weight within all the atoms' spheres. Carriers count as free where over half of their orbital (or 35%, if that gives a whole number of them) lies on the host's few states nearest the edge, or nearly all on its nearest dozen, and the edge itself holds some. Two filled orbitals that share one such state evenly count as one. The plane waves reach 430 eV, with the PAW files As_GW, Ga_d_GW and Sc_sv. Levels are from the doped cell's valence edge, and their ranges are over the k-points that were run. The dopant's own are the states with over a quarter of their weight on it, within the energies that were looked at.", "known_error": "For 11 isovalent dopants in tetrahedral hosts and In₂O₃, HSE06's change of gap, with the lattice free, always had the measured sign, and a median error of 0.02 eV, or 18% (15 to 34% in the meta-GGAs). It missed our check on the differences between one host's dopants. In our tests on F in ZnO and Al in Si, a cutoff of 620 eV with finer grids moved the meta-GGAs' change of gap, Fermi level and mass by at most 1%. For Al in 54 atoms of Si, a finer k-mesh moved HSE06's by 3%, 1% and under 1%. The array's shape matters. For 147 dopants in two shapes of cell, scaled to one concentration, r²SCAN's change of gap differed by a median of 0.012 eV (28% of it), and for one in ten by over 0.04 eV, or more than its own size. ", "HSE06, a screened hybrid": {"k_mesh": "2×2×2, shifted off Γ", "spin": "It was run without spin.", "outcome": "It gives no free carriers.", "undoped_gap_eV": 1.304, "gap_change_eV": 0.117, "conduction_edge": {"shift_eV": 0.044, "weight_kept_percent": 91, "on_the_dopant_percent": 0.1}, "valence_edge": {"shift_eV": -0.073, "weight_kept_percent": 97, "on_the_dopant_percent": 3.3}, "gap_between_the_cell's_filled_and_empty_bands_at_the_k_points_run_eV": 1.421, "next_valleys": [{"band": "conduction", "at": "L", "from_the_edge_when_undoped_eV": 0.411, "change_eV": -0.009}], "conduction_band_at_the_level_that_one_electron_for_each_dopant_would_reach": {"slope_over_the_undoped_band's": 0.89, "at_each_pair_of_k_points": [0.96, 0.92, 0.88, 0.88], "with_only_the_seven_nearest_put_down_to_the_array": 0.88, "with_the_array's_own_slowing": 0.85, "weight_kept_percent": 86, "on_the_dopant_percent": 5.2, "mostly_in_its_shell": "d", "on_the_replaced_atom_when_undoped_percent": 1.9}, "dopant's_own_levels": [{"shell": "d", "lies": "in the conduction band", "filled_percent": 0, "on_the_dopant_percent": 40}, {"shell": "d", "lies": "in the conduction band", "filled_percent": 0, "on_the_dopant_percent": 48}], "energies_looked_at_eV": [-1.2, 3.3]}, "r²SCAN, a meta-GGA": {"k_mesh": "6×6×6, shifted off Γ", "spin": "It was run without spin.", "outcome": "It gives no free carriers.", "gap_change_eV": 0.12, "conduction_edge": {"shift_eV": 0.047, "weight_kept_percent": 91, "on_the_dopant_percent": 0.1}, "valence_edge": {"shift_eV": -0.073, "weight_kept_percent": 96, "on_the_dopant_percent": 4.0}, "gap_between_the_cell's_filled_and_empty_bands_at_the_k_points_run_eV": 1.047, "next_valleys": [{"band": "conduction", "at": "L", "from_the_edge_when_undoped_eV": 0.409, "change_eV": -0.008}], "conduction_band_at_the_level_that_one_electron_for_each_dopant_would_reach": {"slope_over_the_undoped_band's": 0.87, "at_each_pair_of_k_points": [0.88, 0.86, 0.86], "with_only_the_seven_nearest_put_down_to_the_array": 0.85, "with_the_array's_own_slowing": 0.8, "weight_kept_percent": 67, "on_the_dopant_percent": 12.0, "mostly_in_its_shell": "d", "on_the_replaced_atom_when_undoped_percent": 1.9}, "dopant's_own_levels": [{"shell": "d", "lies": "in the conduction band", "mean_eV": 1.97, "range_eV": [1.67, 2.31], "filled_percent": 0, "on_the_dopant_percent": 49}], "energies_looked_at_eV": [-1.2, 2.7]}, "TASK, a meta-GGA made for band gaps": {"k_mesh": "6×6×6, shifted off Γ", "spin": "It was run without spin.", "outcome": "It gives no free carriers.", "gap_change_eV": 0.106, "conduction_edge": {"shift_eV": 0.034, "weight_kept_percent": 89, "on_the_dopant_percent": 0.0}, "valence_edge": {"shift_eV": -0.071, "weight_kept_percent": 97, "on_the_dopant_percent": 3.5}, "gap_between_the_cell's_filled_and_empty_bands_at_the_k_points_run_eV": 1.655, "next_valleys": [{"band": "conduction", "at": "L", "from_the_edge_when_undoped_eV": 0.337, "change_eV": -0.001}], "dopant's_own_levels": [{"shell": "d", "lies": "in the conduction band", "mean_eV": 2.47, "range_eV": [2.17, 2.91], "filled_percent": 0, "on_the_dopant_percent": 52}], "energies_looked_at_eV": [-1.0, 3.3]}, "LAK, a meta-GGA made for gaps and bonding": {"k_mesh": "6×6×6, shifted off Γ", "spin": "It was run without spin.", "outcome": "It gives no free carriers.", "gap_change_eV": 0.104, "conduction_edge": {"shift_eV": 0.033, "weight_kept_percent": 89, "on_the_dopant_percent": 0.0}, "valence_edge": {"shift_eV": -0.071, "weight_kept_percent": 96, "on_the_dopant_percent": 3.8}, "gap_between_the_cell's_filled_and_empty_bands_at_the_k_points_run_eV": 1.518, "next_valleys": [{"band": "conduction", "at": "L", "from_the_edge_when_undoped_eV": 0.269, "change_eV": -0.006}], "dopant's_own_levels": [{"shell": "d", "lies": "in the conduction band", "mean_eV": 2.2, "range_eV": [1.87, 2.55], "filled_percent": 0, "on_the_dopant_percent": 52}], "energies_looked_at_eV": [-1.2, 3.0]}}, "run_times": ["PBEsol relaxation of a doped cell in VASP, 6 runs (64 atoms): 136 to 485 s each on 8 vCPUs (AMD EPYC, Intel Xeon).", "r²SCAN relaxation of a doped cell in VASP, 2 runs (64 atoms): 849 to 6,433 s each on 32 vCPUs (AMD EPYC, Intel Xeon).", "r²SCAN stress of the doped cell in VASP (64 atoms): 1,561 s on 32 vCPUs (AMD EPYC).", "r²SCAN stress of the undoped cell in VASP (64 atoms): 769 s on 32 vCPUs (AMD EPYC).", "r²SCAN bands of the doped cell in VASP (64 atoms): 1,011 s on 32 vCPUs (AMD EPYC).", "r²SCAN bands of the undoped cell in VASP (64 atoms): 1,124 s on 32 vCPUs (AMD EPYC).", "TASK bands of the doped cell in VASP (64 atoms): 1,846 s on 32 vCPUs (AMD EPYC).", "TASK bands of the undoped cell in VASP (64 atoms): 997 s on 32 vCPUs (AMD EPYC).", "LAK bands of the doped cell in VASP (64 atoms): 836 s on 32 vCPUs (AMD EPYC).", "LAK bands of the undoped cell in VASP (64 atoms): 998 s on 32 vCPUs (AMD EPYC).", "HSE06 bands of the doped cell in VASP (64 atoms): 5,390 s on 32 vCPUs (AMD EPYC).", "HSE06 bands of the undoped cell in VASP (64 atoms): 5,250 s on 32 vCPUs (Intel Xeon)."]}